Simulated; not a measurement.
{"formula": "Rb2IrBr4F2", "space_group": "I4/mmm", "property": "band gap", "method": {"name": "HSE06, without phonons or spin–orbit coupling", "program": "The DFT code (and the DFT code for the ground state's spin–orbit coupling)", "known_error": "In our one test on a magnet of a 4d or 5d metal HSE06's gap was about 2 eV wider than the measured one, and in 44 magnetic insulators of 3d metals it missed by 0.7 eV on average."}, "notes": ["The least direct gap is taken within one spin.", "HSE06's band edges were sought on its k-mesh, at points where the ground state's bands lie at or near their edges, and where its own levels pointed to a narrower gap. So a place that symmetry doesn't fix is usually taken from those bands, and is only rough.", "HSE06 with spin–orbit coupling isn't set up here for magnets.", "Spin–orbit coupling, which is left out, may change this gap.", "An atomic sphere holds only a third to three quarters of a 4d or 5d ion's spin.", "Coordinates of k are in the reciprocal axes of the conventional cell.", "The remaining notes are on the crystal's structure and ground state.", "The magnetic orders were compared without spin–orbit coupling, which is strong on Ir, and can change which is lowest.", "r²SCAN+rVV10 can choose the wrong magnetic order, or give one to a crystal that really has none."], "caution": "The crystal's structure or ground state is in some doubt; see the notes after the results.", "values": {"band_gap_eV": 1.64, "gap_type": "indirect", "valence_top_at": "zone-boundary point k = (0, 0, 1)", "conduction_bottom_at": "Γ", "least_direct_gap_eV": 1.77, "least_direct_gap_at": "near k = (0.49, 0.02, 0)", "band_gap_with_spin_orbit_eV": null, "sizes_of_the_largest_moments_within_atomic_spheres_μB": {"Ir": 0.52}}, "structure": {"cell": {"a": 7.246, "c": 9.486}, "sites": [["Rb", "4d", 0, 0.5, 0.25], ["Ir", "2a", 0, 0, 0], ["Br", "8h", 0.242, 0.242, 0], ["F", "4e", 0, 0, 0.2043]], "relaxed_in": "r²SCAN+rVV10", "starting_structure": "a calculated one, made by putting other elements into a structure from the Materials Project or the Crystallography Open Database and relaxing it with the learned potential PET-OMat"}, "ground_state": {"method": "r²SCAN+rVV10", "program": "The DFT code, and the DFT code for spin–orbit coupling, in r²SCAN's locally collinear form", "energy_above_hull_meV_per_atom": 56, "band_gap_eV": 0.29, "band_gap_with_spin_orbit_eV": 0.35, "magnetic_order": "ferromagnetic", "kind_of_order_is_decided_in_this_method": false}, "notes_on_the_results": {"notes": ["Both edges belong to the minority spin.", "The remaining notes are on the crystal's structure and ground state.", "The magnetic order is undecided, since the lowest states are too close to rank with confidence.", "The gap depends on the order: in r²SCAN+rVV10 and on the same k-points, another state, with opposed spins and no net moment, has a gap that is 0.12 eV wider.", "A distortion to a lower symmetry strains the crystal by up to 0.2%, which is averaged out in the structure that is given.", "The two runs' gaps are 0.37 eV with the coupling and 0.31 eV without it, and the gap that is given adds that change to the ground state's own. The DFT code warned that the run with the coupling may be on a saddle point, so there may be a lower state.", "With spin–orbit coupling, Ir's spin density can point many ways within each atom, and r²SCAN has no unique form for that. The run with it takes the locally collinear form, which follows the spin's direction at each point. The gap and Ir's spin can depend strongly on that choice, and on the code. The projected form, which is the DFT code's default and takes only the spin along one axis, tends to give narrower gaps, and the multicollinear form wider ones. None is known to be the most accurate."]}, "run_times": {"this_property": ["HSE06 single point with band energies, 2 runs (9 atoms, 3×3×3 k-mesh, spin-polarised): 40 s (bands at 14 k-points) and 44 s (bands at 10 k-points) on 16 vCPUs (Intel Xeon)."]}}